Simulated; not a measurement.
{"material": "amorphous B₄₂Si₃₀C₂₁H₇ at 2.500 g/cm³", "nominal_atomic_percent": {"B": 42.0, "C": 21.0, "H": 7.0, "Si": 30.0}, "how_its_cells_were_made": "Learned potentials (NEPs) cooled 6 melts of about 104 atoms (starting temperature 2700 to 3500 K) at 6 to 120 K/ps, at the stated density. Of several coolings of each, the amorphous one of lowest energy was annealed by the learned potential PET-MAD. The amorphous ones were 3 from NEP89 and 3 from the NEP fitted to PBEsol. VASP, in r²SCAN+rVV10 without spin, then relaxed each glass's atoms at 0 K. Springs hindered gas molecules from forming while it was hot. The density is an input. So fast a quench leaves far more dangling bonds than a real film has, and the composition may really crystallise or unmix.", "cells": 6, "density": {"method": "It's an input.", "g_per_cm3": 2.5}, "pressure": {"method": "The static pressure at that density, in r²SCAN+rVV10 by our DFT code.", "known_error": "It was within 1.5 GPa of VASP's in 19 films. It depends on the quench, and isn't a prediction of a deposited film's stress.", "gpa": -1.6}, "thermal_conductivity": {"method": "Calculated by the harmonic theory of Allen and Feldman, in r²SCAN+rVV10 without spin, by our plane-wave PAW DFT code. That relaxed each cell's atoms again at its volume, to 0.003 eV/Å, and found its force constants by perturbation theory, at 500 eV and the k-point (¼, ¼, ¼). They were interpolated to 4×4×4 wavevectors. The long-ranged forces of the Born charges are left out in every cell, where the filled and empty levels at that k-point, which may be a defect's, lie within 0.5 eV, and the levels there are smeared by 0.05 eV. A mode's diffusivity sums its couplings to the others by the heat flux, and we gave that sum's delta function a Gaussian's standard deviation of 1.7 to 1.8 meV, which is four spacings of the lower half of the modes. The modes have Bose–Einstein statistics, and the structure is frozen at every temperature. Anharmonicity, the long free paths of sound waves, any electrons' heat and a film's interfaces are left out.", "known_error": "It failed its check, and can read far too low. For 17 films of silicon nitride, silicon and carbon at room temperature, it gave a median 0.7 of the measured value, and 0.4 to 1.0 for eight in ten. It told them apart no better than one constant does. Hydrogenated silicon came out at a third of the measured value, and a bulk diamond-like carbon at under a tenth. Three carbon films read 0.8 to 1.5 at room temperature, and 0.4 to 0.9 at 100 K.", "numerical_tests": "In tests on ten networks' cells, more k-points moved the value at 300 K by 1% or less, and the Born charges' forces by up to 3%. Twice the atoms raised silicon's by 11%. VASP's force constants, with our own sum, agreed within about 1% in one cell.", "cautions": ["Some of these results are doubtful; see the notes after them."], "at_300_k_w_per_m_k": 1.07, "its_standard_error_over_the_cells": 0.02, "by_cell_at_300_k_w_per_m_k": {"1": 1.07, "2": 1.15, "3": 1.02, "4": 0.986, "5": 1.07, "6": 1.11}, "thermal_diffusivity_at_300_k_mm2_per_s": 0.473, "by_temperature_w_per_m_k": {"100 K": 0.441, "150 K": 0.685, "200 K": 0.861, "250 K": 0.983, "300 K": 1.07, "400 K": 1.18, "500 K": 1.23, "600 K": 1.27}, "notes_on_the_results": {"cautions": ["In cell 6, halving or doubling the Gaussian changes the value at 300 K by 10%.", "In every cell, halving or doubling the Gaussian changes the value at 100 K by 17 to 24%."]}}, "minimum_thermal_conductivity": {"method": "Cahill and Pohl's formula, for comparison, with the speeds of sound from Voigt's averages of VASP's r²SCAN+rVV10 elastic constants. For those a learned potential proposed how the ions follow a strain.", "known_error": "For 17 films, the value at 300 K was a median 0.75 of the measured one, and 0.55 to 1.5 for eight in ten. It told them apart no better than one constant does.", "longitudinal_and_transverse_speeds_km_per_s": [10.2, 6.17], "at_300_k_w_per_m_k": 1.7, "at_high_temperature_w_per_m_k": 2.6}, "thermodynamics": {"method": "Our harmonic sums over the same r²SCAN+rVV10 modes of our DFT code, at constant volume.", "known_error": "They weren't checked against measurements. They leave out anharmonicity, expansion, the glass transition and the configurational entropy.", "heat_capacity_j_per_g_k": {"100 K": 0.211, "150 K": 0.41, "200 K": 0.6, "250 K": 0.766, "300 K": 0.904, "400 K": 1.11, "500 K": 1.24, "600 K": 1.32}, "vibrational_entropy_at_300_k_j_per_k_and_mole_of_atoms": 10.3, "zero_point_energy_mev_per_atom": 113.0}, "vibrations": {"method": "Our sums over the same harmonic r²SCAN+rVV10 modes and Allen–Feldman diffusivities of our DFT code, with the cells pooled. A participation ratio is 1 where all atoms share a mode's energy equally.", "known_error": "They weren't checked against measurements. In four cells of various glasses, VASP's wavenumbers agreed within about 5 cm⁻¹ (root mean square). So small a cell describes the lowest band poorly, and overstates a localised mode's participation ratio.", "columns": ["per cent of the modes", "their mean diffusivity in mm²/s", "per cent of the conductivity at 300 K", "their mean participation ratio at Γ"], "by_wavenumber_per_cm": {"0 to 200": [7.8, 1.128, 31.9, 0.24], "200 to 400": [24.5, 0.584, 45.4, 0.38], "400 to 600": [23.5, 0.3, 17.3, 0.37], "600 to 800": [19.5, 0.132, 4.2, 0.24], "800 to 1000": [15.2, 0.07, 1.1, 0.15], "1000 to 1200": [5.9, 0.028, 0.1, 0.07], "1200 to 1400": [1.0, 0.001, 0.0, 0.02], "1400 to 1600": [0.3, 0.0, 0.0, 0.01], "1600 to 1800": [0.2, 0.0, 0.0, 0.01], "1800 to 2000": [0.2, 0.0, 0.0, 0.01], "2000 to 2200": [0.6, 0.0, 0.0, 0.01], "2200 to 2400": [0.4, 0.0, 0.0, 0.01], "2400 to 2600": [0.2, 0.0, 0.0, 0.01], "2600 to 2800": [0.2, 0.0, 0.0, 0.01], "2800 to 3000": [0.4, 0.0, 0.0, 0.01], "3000 to 3200": [0.1, 0.0, 0.0, 0.01]}}, "run_times": ["r²SCAN+rVV10 relaxation, perturbation theory and Allen–Feldman sums in our DFT code, 6 runs (102 to 106 atoms): 347 to 496 s each on 16 vCPUs (AMD EPYC)."]}